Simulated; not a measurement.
{"material": "amorphous SiO₂/largely crystalline HfO₂ with an oxide layer of 75% Pb and 25% Sr", "family": "dipole layers between amorphous silica and largely crystalline hafnia", "design": {"dopant": "Pb", "codopant": "Sr", "share": 25}, "added_cations_1e14_per_cm2": {"Pb": 5.44, "Sr": 1.81}, "method": "Learned potentials made this structure. NEP89 quenched the two films, and PET-MAD relaxed them, and then, with every mass set to 25 u, melted the middle of the stack at 5000 K, held it at 3200 K for 4.5 ps, cooled it to 1400 K in 9 ps and then to 100 K, and relaxed it. r²SCAN at 500 eV (PAW, Γ point, dipole correction) then relaxed it for up to 12 steps, towards 0.12 eV/Å. Atoms tagged 0 stayed where the potentials put them, and those tagged 2 moved as one body. The undoped stacks' and crystalline oxides' values were calculated beforehand in the DFT code, with the same PAW files. A threshold shift is the vacuum step of a blank, which is the same stack with a layer of HfO₂, less this stack's.", "check_against_measurements": "This method missed its check: for six elements, differences between mean shifts were 0.32 V off, where 0.25 was allowed and predicting no change gives 0.44. That supports a large change's direction, and not its size. The other quantities are unchecked. No measured shift was compared for Pb. Measured with Sr alone, in other stacks: the most negative of five caps of unknown dose (Kirsch et al., Applied Physics Letters, 2008), whose shifts were 0.25 to 0.6 V in size (Sivasubramani et al., VLSI Symposium 2007).", "limits": "There is no silicon channel, gate metal or fixed charge, and the layer was put at the interface by hand. The potentials have no explicit long-range electrostatics. PET-MAD's energies favour large dipoles more than r²SCAN's do, so it probably exaggerates differences between layers. The slab's free faces can set its gap. The melt's height is fixed by an assumed volume for each oxide, which the added thickness mostly repeats.", "note": "This is one small glass. Its step scatters from glass to glass by 0.6 to 1.2 V, depending on the layer, so only the mean of many is a prediction. A state's shares are as the DFT code divides it among the atoms, and another division would give other shares.", "zero_of_the_shifts": "The blank only adds HfO₂ to HfO₂, which should shift nothing, yet its vacuum step lies 0.26 ± 0.05 V from that of the stack with no layer, for an unknown cause. So the zero of these shifts is unsure by about that much, and those from the blank were mostly more negative than the measured ones.", "threshold_shift_of_all_cells_V": {"mean": -1.01, "standard_error": 0.082, "cells": 128, "mean_from_the_stack_with_no_layer": -0.745}, "r2SCAN": {"vacuum_step_hafnia_less_silica_eV": -0.506, "slab_gap_eV": 3.687, "highest_filled_state_shares": {"O": 0.92, "Si": 0.03, "Hf": 0.01, "Pb": 0.02, "Sr": 0.01}, "lowest_empty_state_shares": {"O": 0.42, "Si": 0.02, "Hf": 0.09, "Pb": 0.44, "Sr": 0.03}, "threshold_shift_V": -1.154, "largest_force_left_eV_per_angstrom": 0.119, "dopants": {"Pb": {"effective_coordination_number": 3.27, "oxygen_bond_angstrom": 2.35, "share_of_its_oxygens_on_Si": 0.6, "share_of_its_oxygens_on_Hf": 0.53}, "Sr": {"effective_coordination_number": 5.52, "oxygen_bond_angstrom": 2.535, "share_of_its_oxygens_on_Si": 0.64, "share_of_its_oxygens_on_Hf": 0.45}}, "Si_O_Si_bridges": 42, "oxygens_on_one_Si": 12, "O_O_bonds": 0}, "structure_from_the_learned_potentials": {"cell_angstrom": [10.5, 10.5, 30.0], "elements": "O O O O O O Si O O O O Si O Si O O O O O O Si Si O O O Si O O Si Si O O Si O O O Si Si O O O Si O Si O Si O O O O O Si Si Si O O Si Si O Si O Si O Si O O O Si O O O Si O Hf Hf O O Hf O Hf Hf O O Hf O O Hf O O O O O Hf Hf Hf O O O O O O Hf O Hf O O O Hf O Hf O Hf Hf Hf O O Hf O O O O O O Hf O O O O O O O O Hf O O O Hf Hf O O Hf Hf O O Pb O O Sr Sr O Pb O Pb Pb O Pb O Pb O O", "tags": "0111001010010010101010111001010000101100101101000110011100100100110111011222112211222222211111112221222212221112211111212111122211211221212221111111111111111111", "positions_angstrom": [[5.513, 0.102, 5.741], [9.622, 0.588, 9.956], [3.244, 6.039, 12.934], [6.655, 7.108, 10.314], [1.048, 9.253, 6.504], [4.401, 6.578, 8.629], [4.299, 3.634, 9.858], [0.268, 1.223, 5.699], [5.561, 0.959, 12.735], [9.171, 1.807, 7.686], [7.974, 6.078, 5.571], [4.309, 1.952, 12.555], [6.774, 4.021, 6.55], [9.333, 6.546, 8.313], [8.096, 0.516, 12.157], [2.059, 8.61, 8.818], [8.921, 8.803, 11.134], [5.366, 3.629, 8.631], [9.23, 6.581, 9.921], [2.837, 3.448, 9.191], [5.324, 7.593, 9.529], [8.251, 4.642, 6.35], [6.374, 6.89, 14.864], [8.048, 6.615, 12.411], [8.141, 2.534, 16.233], [6.03, 10.327, 8.755], [4.247, 4.987, 6.587], [6.311, 0.119, 10.306], [10.263, 1.562, 8.838], [2.601, 8.266, 10.281], [8.074, 7.434, 7.758], [4.642, 2.486, 6.332], [9.298, 1.867, 6.066], [9.106, 3.44, 5.628], [0.202, 0.164, 12.299], [2.879, 0.58, 6.24], [6.552, 10.484, 11.925], [2.755, 5.556, 11.501], [4.71, 0.629, 8.214], [7.489, 8.835, 5.644], [2.935, 0.992, 12.785], [4.408, 0.924, 6.624], [2.043, 6.811, 10.72], [1.736, 0.466, 11.793], [7.22, 0.104, 7.701], [5.222, 7.405, 15.924], [5.75, 8.758, 8.518], [9.016, 5.047, 7.739], [2.831, 7.26, 6.684], [1.71, 1.651, 10.728], [2.159, 9.5, 11.236], [1.318, 0.357, 6.62], [1.547, 7.996, 7.41], [1.575, 3.166, 10.18], [4.194, 5.019, 10.775], [1.697, 4.299, 11.349], [7.268, 7.373, 6.325], [4.265, 6.544, 7.007], [6.39, 9.011, 12.521], [5.257, 3.793, 7.019], [1.049, 0.831, 8.157], [6.758, 2.087, 16.831], [5.643, 7.14, 6.365], [7.098, 10.354, 6.089], [4.49, 2.494, 11.002], [4.212, 8.208, 10.551], [0.276, 7.023, 7.693], [9.357, 10.372, 11.372], [3.954, 6.435, 15.763], [0.17, 3.052, 9.403], [8.124, 0.929, 5.427], [8.194, 7.298, 10.965], [2.377, 8.986, 17.27], [0.446, 1.777, 24.142], [0.447, 7.032, 24.14], [5.699, 2.93, 24.563], [4.707, 8.908, 15.506], [5.541, 3.389, 19.114], [9.2, 8.181, 24.565], [9.197, 9.617, 23.036], [0.394, 0.87, 20.361], [9.19, 9.851, 20.87], [2.191, 8.179, 24.566], [7.446, 7.033, 24.145], [7.446, 0.527, 22.555], [3.946, 0.527, 22.553], [2.196, 4.366, 23.043], [5.697, 8.181, 24.573], [9.197, 5.739, 24.514], [5.631, 4.566, 20.899], [5.693, 1.928, 20.637], [2.175, 7.062, 20.754], [5.799, 8.508, 19.298], [2.048, 8.547, 19.312], [7.437, 0.777, 20.372], [7.87, 7.314, 19.295], [7.45, 3.254, 22.749], [3.946, 5.779, 22.558], [0.45, 5.77, 22.561], [5.727, 7.068, 20.689], [0.448, 3.244, 22.751], [3.946, 7.03, 24.145], [5.694, 0.489, 24.51], [2.195, 9.614, 23.035], [0.44, 9.98, 18.864], [0.446, 8.494, 22.742], [2.199, 5.737, 24.515], [5.698, 4.37, 23.039], [7.391, 9.856, 18.915], [4.0, 0.779, 20.43], [2.934, 1.089, 15.98], [5.696, 9.618, 23.041], [9.2, 4.368, 23.042], [7.342, 5.753, 20.459], [5.584, 3.294, 16.877], [9.211, 4.974, 20.842], [2.232, 3.289, 19.313], [5.68, 9.84, 20.923], [2.194, 2.926, 24.571], [6.015, 7.582, 17.344], [3.947, 3.252, 22.754], [0.228, 7.46, 19.274], [2.208, 4.563, 20.946], [3.924, 6.044, 20.436], [3.889, 7.595, 19.067], [9.195, 0.487, 24.509], [3.947, 8.501, 22.756], [0.446, 0.52, 22.557], [0.81, 4.721, 18.767], [9.123, 1.867, 20.33], [7.445, 5.78, 22.561], [9.199, 8.394, 16.979], [9.215, 8.85, 18.896], [9.197, 2.929, 24.568], [5.695, 5.739, 24.513], [4.413, 10.065, 18.762], [7.447, 1.783, 24.138], [0.556, 5.807, 20.401], [7.446, 8.501, 22.754], [2.195, 0.484, 24.507], [3.945, 1.779, 24.139], [4.226, 10.391, 16.784], [2.31, 9.861, 20.792], [3.857, 2.11, 18.783], [1.793, 6.993, 16.197], [6.986, 1.952, 18.502], [1.583, 8.611, 14.678], [9.257, 3.267, 18.282], [5.644, 5.41, 13.017], [4.423, 3.177, 13.586], [7.943, 8.327, 13.949], [0.786, 2.053, 18.708], [8.017, 6.459, 17.007], [0.857, 10.315, 16.11], [7.153, 4.673, 18.807], [3.428, 8.485, 13.501], [5.931, 0.78, 16.33], [3.612, 3.335, 15.786], [3.88, 4.673, 18.921], [2.228, 1.884, 20.797]]}, "structure_after_r2SCAN": {"cell_angstrom": [10.5, 10.5, 30.0], "elements": "O O O O O O Si O O O O Si O Si O O O O O O Si Si O O O Si O O Si Si O O Si O O O Si Si O O O Si O Si O Si O O O O O Si Si Si O O Si Si O Si O Si O Si O O O Si O O O Si O Hf Hf O O Hf O Hf Hf O O Hf O O Hf O O O O O Hf Hf Hf O O O O O O Hf O Hf O O O Hf O Hf O Hf Hf Hf O O Hf O O O O O O Hf O O O O O O O O Hf O O O Hf Hf O O Hf Hf O O Pb O O Sr Sr O Pb O Pb Pb O Pb O Pb O O", "tags": "0111001010010010101010111001010000101100101101000110011100100100110111011222112211222222211111112221222212221112211111212111122211211221212221111111111111111111", "positions_angstrom": [[5.513, 0.102, 5.741], [9.604, 0.617, 9.96], [3.299, 6.036, 12.944], [6.683, 7.1, 10.28], [1.048, 9.253, 6.504], [4.401, 6.578, 8.629], [4.302, 3.605, 9.869], [0.268, 1.223, 5.699], [5.483, 0.761, 12.699], [9.171, 1.807, 7.686], [7.974, 6.078, 5.571], [4.291, 1.822, 12.542], [6.774, 4.021, 6.55], [9.333, 6.546, 8.313], [8.075, 0.492, 12.156], [2.059, 8.61, 8.818], [8.923, 8.811, 11.06], [5.366, 3.629, 8.631], [9.251, 6.568, 9.91], [2.837, 3.448, 9.191], [5.339, 7.589, 9.534], [8.251, 4.642, 6.35], [6.834, 6.397, 14.85], [8.155, 6.596, 12.379], [8.608, 1.184, 16.34], [6.03, 10.327, 8.755], [4.247, 4.987, 6.587], [6.327, 0.068, 10.307], [10.263, 1.562, 8.838], [2.614, 8.25, 10.281], [8.074, 7.434, 7.758], [4.642, 2.486, 6.332], [9.298, 1.867, 6.066], [9.106, 3.44, 5.628], [0.183, 0.133, 12.283], [2.879, 0.58, 6.24], [6.57, 10.362, 11.927], [2.797, 5.542, 11.513], [4.71, 0.629, 8.214], [7.489, 8.835, 5.644], [2.883, 0.948, 12.78], [4.408, 0.924, 6.624], [2.086, 6.78, 10.709], [1.708, 0.429, 11.771], [7.22, 0.104, 7.701], [5.594, 6.629, 15.901], [5.75, 8.758, 8.518], [9.016, 5.047, 7.739], [2.831, 7.26, 6.684], [1.703, 1.625, 10.713], [2.136, 9.464, 11.23], [1.318, 0.357, 6.62], [1.547, 7.996, 7.41], [1.584, 3.154, 10.193], [4.22, 4.982, 10.791], [1.74, 4.274, 11.374], [7.268, 7.373, 6.325], [4.265, 6.544, 7.007], [6.482, 8.89, 12.528], [5.257, 3.793, 7.019], [1.049, 0.831, 8.157], [7.195, 0.851, 16.945], [5.643, 7.14, 6.365], [7.098, 10.354, 6.089], [4.49, 2.456, 11.018], [4.226, 8.215, 10.548], [0.276, 7.023, 7.693], [9.337, 10.364, 11.361], [4.531, 5.449, 15.619], [0.182, 3.052, 9.403], [8.124, 0.929, 5.427], [8.211, 7.295, 10.952], [2.763, 7.96, 17.355], [0.862, 0.63, 24.225], [0.863, 5.885, 24.223], [6.115, 1.783, 24.647], [4.84, 8.039, 15.533], [5.977, 2.234, 19.193], [9.616, 7.034, 24.648], [9.614, 8.47, 23.119], [0.812, -0.285, 20.462], [9.614, 8.693, 20.956], [2.608, 7.032, 24.649], [7.862, 5.886, 24.228], [7.862, -0.619, 22.639], [4.362, -0.62, 22.636], [2.613, 3.219, 23.126], [6.113, 7.034, 24.656], [9.613, 4.592, 24.597], [6.05, 3.422, 20.97], [6.09, 0.79, 20.723], [2.593, 5.909, 20.826], [6.17, 7.381, 19.378], [2.471, 7.391, 19.396], [7.839, -0.368, 20.473], [8.257, 6.149, 19.291], [7.866, 2.107, 22.832], [4.363, 4.632, 22.641], [0.866, 4.623, 22.644], [6.14, 5.92, 20.742], [0.864, 2.098, 22.834], [4.362, 5.883, 24.228], [6.11, -0.657, 24.593], [2.612, 8.468, 23.118], [0.844, 8.826, 18.966], [0.863, 7.347, 22.825], [2.616, 4.59, 24.598], [6.114, 3.223, 23.122], [7.797, 8.703, 19.039], [4.405, -0.367, 20.541], [3.303, 0.168, 16.063], [6.112, 8.471, 23.124], [9.616, 3.221, 23.125], [7.757, 4.606, 20.514], [6.066, 2.107, 16.956], [9.625, 3.838, 20.909], [2.644, 2.124, 19.376], [6.089, 8.703, 21.012], [2.611, 1.78, 24.654], [6.343, 6.743, 17.344], [4.363, 2.106, 22.837], [0.624, 6.309, 19.372], [2.634, 3.409, 21.014], [4.339, 4.877, 20.508], [4.288, 6.399, 19.122], [9.612, -0.66, 24.592], [4.364, 7.354, 22.839], [0.862, -0.627, 22.64], [1.237, 3.559, 18.846], [9.541, 0.709, 20.424], [7.862, 4.633, 22.644], [9.626, 7.407, 17.057], [9.613, 7.698, 19.032], [9.613, 1.782, 24.652], [6.111, 4.592, 24.596], [4.726, 8.883, 18.924], [7.863, 0.637, 24.221], [0.977, 4.65, 20.48], [7.862, 7.354, 22.837], [2.611, -0.662, 24.59], [4.362, 0.633, 24.222], [4.481, 9.44, 16.985], [2.698, 8.706, 20.887], [4.269, 0.906, 18.81], [2.258, 6.167, 15.936], [7.414, 0.781, 18.616], [1.821, 7.974, 14.77], [9.659, 2.137, 18.378], [5.573, 5.066, 13.195], [4.448, 2.936, 13.674], [8.043, 8.151, 14.005], [1.202, 0.873, 18.774], [8.378, 5.593, 16.908], [1.088, 9.438, 16.438], [7.571, 3.5, 18.888], [3.558, 8.458, 13.561], [6.319, -0.445, 16.508], [4.047, 2.47, 16.01], [4.305, 3.488, 18.981], [2.64, 0.748, 20.875]]}, "run_times": ["melt and quench of 2 cells with the learned potential PET-MAD, 64 runs (160 atoms): 2,044 to 4,398 s each on 4 vCPUs (AMD EPYC, Intel Xeon).", "r²SCAN relaxation, 128 runs (160 atoms): 132 to 1,260 s each on 16 vCPUs (AMD EPYC, Intel Xeon).", "HSE06 single point, 4 runs (160 atoms): 402 to 963 s each on 16 vCPUs (AMD EPYC, Intel Xeon)."]}